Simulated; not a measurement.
{"formula": "Ag3BiSe4", "space_group": "C2/m", "property": "vacancy", "of": {"defect": "Ag vacancy", "site": ["Ag", "2a", 0, 0, 0], "charge": 0}, "method": {"name": "r²SCAN supercell, relaxed in a fixed cell", "program": "dft", "known_error": "In 25 pure metals the vacancy's energy was 0.3 eV from the measured one on average and up to 1.1 eV off; no alloy or metallic compound was checked, and of magnetic compounds only two oxides, whose O vacancies were 0.3 and 0.9 eV too high."}, "notes": ["It is in a supercell of 48 atoms that repeats every 10.8 Å.", "In the compound the chemical potential of Ag is at most its element's, and wherever it is lower, the vacancy costs less by as much.", "An element's sites are numbered in the order in which the structure lists them.", "The values leave out spin–orbit coupling."], "structure": {"cell": {"a": 11.032, "b": 8.069, "c": 4.183, "beta": 90.65}, "sites": [["Ag", "2a", 0, 0, 0], ["Ag", "4f", 0.25, 0.25, 0.5], ["Bi", "2b", 0, 0.5, 0], ["Se", "4h", 0, 0.2435, 0.5], ["Se", "4i", 0.24, 0, 0.8864]], "relaxed_in": "r²SCAN", "starting_structure": "a calculated one from the Alexandria database"}, "values": {"formation_energy_with_its_atom_put_in_its_element_eV": 0.59, "the_same_with_no_atom_moved_eV": 0.66, "element_as": "fcc Ag (space group Fm-3m)", "change_of_net_moment_muB": 0.0}, "ground_state": {"method": "r²SCAN", "program": "dft", "energy_above_hull_meV_per_atom": 28, "magnetic_order": "none"}, "notes_on_the_results": {"notes": ["Of the sites that DFT relaxed, the cheapest is Ag1.", "Relaxing moves the nearest atoms: 6 Se by 0.01 Å outwards on average.", "A learned potential (PET-OMat) gave DFT its first guesses, and found no other low minimum by pushing the atoms around this vacancy. Also relaxed: Ag2 from its first guess, 0.16 eV higher (its largest move is Se's 0.65 Å and its shortest new contact is Ag–Se at 2.62 Å); Ag2 from a pushed guess, 0.44 eV higher (its largest move is Ag's 2.00 Å and its shortest new contact is Ag–Se at 2.65 Å). That comparison is only on the relaxation's coarser k-points."]}, "run_times": {"this_property": ["The learned potential PET-OMat, relaxations of a supercell with a vacancy (47 atoms, 2 defect positions): 52 s on 16 vCPUs (AMD EPYC).", "r²SCAN relaxation in a fixed cell, 5 runs (18 k-points): from 29 s (48 atoms, 7 steps) to 2.6 min (47 atoms, 6 steps) on 16 vCPUs, summing to 6.3 min.", "r²SCAN single point, 12 runs: from 32 s (47 atoms, 18 k-points) to 4.0 min (47 atoms, 144 k-points) on 16 vCPUs, summing to 21 min.", "r²SCAN single point, 2 runs (8 atoms): 10 s (108 k-points) and 1.9 min (864 k-points) on 4 vCPUs.", "Together these used 7.7 vCPU-hours.", "Its runs, timed or not, include those on the perfect crystal, but not any shared ones behind its element's energy."]}}